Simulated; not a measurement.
{"formula": "C12H10N2", "space_group": "Pc", "property": "electric field gradients and quadrupole couplings", "method": {"name": "r²SCAN+rVV10", "program": "dft", "known_error": "In our tests on 74 crystals, 83 quadrupole couplings of various elements lay typically 10% from the measured ones, and within 25% four times in five, though small ones can be far off."}, "notes": ["The gradients are for atoms at rest. Vzz is the tensor's principal value of largest size. A coupling is the size of eQVzz/h, for the isotope's tabulated quadrupole moment Q (Stone, IAEA, INDC(NDS)-0833, 2021). A site's number counts its element's sites in the structure's order.", "Our tests had no ²H, and no ¹⁴N in a molecule. Where water or a CH₃, NH₃ or NH₄ group turns, a measured coupling is an average, and can be far smaller.", "The remaining notes are on the crystal's structure and ground state.", "In a crystal of molecules, the gap in r²SCAN+rVV10 was typically 35 to 45% narrower than by G₀W₀ in our tests."], "caution": "The crystal's structure or ground state is in some doubt; see the notes after the results.", "values": {"sites": {"C1": {"Vzz_1e21_V_per_m2": 2.9, "asymmetry": 0.46}, "C2": {"Vzz_1e21_V_per_m2": 3.08, "asymmetry": 0.09}, "C3": {"Vzz_1e21_V_per_m2": 2.94, "asymmetry": 0.54}, "C4": {"Vzz_1e21_V_per_m2": 3.43, "asymmetry": 0.26}, "C5": {"Vzz_1e21_V_per_m2": 2.71, "asymmetry": 0.15}, "C6": {"Vzz_1e21_V_per_m2": 2.69, "asymmetry": 0.5}, "C7": {"Vzz_1e21_V_per_m2": 2.87, "asymmetry": 0.48}, "C8": {"Vzz_1e21_V_per_m2": 3.39, "asymmetry": 0.1}, "C9": {"Vzz_1e21_V_per_m2": 2.78, "asymmetry": 0.3}, "C10": {"Vzz_1e21_V_per_m2": 3.21, "asymmetry": 0.02}, "C11": {"Vzz_1e21_V_per_m2": 2.82, "asymmetry": 0.31}, "C12": {"Vzz_1e21_V_per_m2": 2.97, "asymmetry": 0.55}, "H1": {"Vzz_1e21_V_per_m2": 2.67, "asymmetry": 0.08, "isotope": "2H", "quadrupole_coupling_size_MHz": 0.184, "highest_NQR_line_MHz": 0.142}, "H2": {"Vzz_1e21_V_per_m2": 2.8, "asymmetry": 0.07, "isotope": "2H", "quadrupole_coupling_size_MHz": 0.194, "highest_NQR_line_MHz": 0.149}, "H3": {"Vzz_1e21_V_per_m2": 2.75, "asymmetry": 0.08, "isotope": "2H", "quadrupole_coupling_size_MHz": 0.19, "highest_NQR_line_MHz": 0.146}, "H4": {"Vzz_1e21_V_per_m2": 2.88, "asymmetry": 0.07, "isotope": "2H", "quadrupole_coupling_size_MHz": 0.199, "highest_NQR_line_MHz": 0.153}, "H5": {"Vzz_1e21_V_per_m2": 2.84, "asymmetry": 0.05, "isotope": "2H", "quadrupole_coupling_size_MHz": 0.196, "highest_NQR_line_MHz": 0.15}, "H6": {"Vzz_1e21_V_per_m2": 2.8, "asymmetry": 0.09, "isotope": "2H", "quadrupole_coupling_size_MHz": 0.194, "highest_NQR_line_MHz": 0.149}, "H7": {"Vzz_1e21_V_per_m2": 2.85, "asymmetry": 0.07, "isotope": "2H", "quadrupole_coupling_size_MHz": 0.197, "highest_NQR_line_MHz": 0.151}, "H8": {"Vzz_1e21_V_per_m2": 2.82, "asymmetry": 0.08, "isotope": "2H", "quadrupole_coupling_size_MHz": 0.195, "highest_NQR_line_MHz": 0.15}, "H9": {"Vzz_1e21_V_per_m2": 2.86, "asymmetry": 0.07, "isotope": "2H", "quadrupole_coupling_size_MHz": 0.198, "highest_NQR_line_MHz": 0.152}, "H10": {"Vzz_1e21_V_per_m2": 2.86, "asymmetry": 0.08, "isotope": "2H", "quadrupole_coupling_size_MHz": 0.198, "highest_NQR_line_MHz": 0.152}, "N1": {"Vzz_1e21_V_per_m2": -9.78, "asymmetry": 0.32, "Vzz_axis": "at 58° to its shortest bond (to C)", "isotope": "14N", "quadrupole_coupling_size_MHz": 4.83, "highest_NQR_line_MHz": 4.01}, "N2": {"Vzz_1e21_V_per_m2": -10.2, "asymmetry": 0.38, "Vzz_axis": "at 58° to its shortest bond (to C)", "isotope": "14N", "quadrupole_coupling_size_MHz": 5.02, "highest_NQR_line_MHz": 4.25}}}, "structure": {"cell": {"a": 7.307, "b": 5.376, "c": 13.189, "beta": 118.21}, "sites": [["C", "2a", 0, 0.0232, 0], ["C", "2a", 0.0914, -0.0017, 0.9292], ["C", "2a", 0.1724, 0.3822, 0.0777], ["C", "2a", 0.2336, 0.1786, 0.934], ["C", "2a", 0.2727, 0.3758, 0.0112], ["C", "2a", 0.33, 0.1547, 0.8598], ["C", "2a", 0.4803, 0.3062, 0.8642], ["C", "2a", 0.5637, 0.1063, 0.7166], ["C", "2a", 0.5841, 0.2962, 0.794], ["C", "2a", 0.6772, 0.1204, 0.6573], ["C", "2a", 0.7186, 0.4921, 0.8045], ["C", "2a", 0.8047, 0.3261, 0.6746], ["H", "2a", 0.0502, 0.1565, 0.3694], ["H", "2a", 0.2021, 0.5345, 0.1377], ["H", "2a", 0.2718, 0.003, 0.7978], ["H", "2a", 0.3779, 0.5257, 0.0195], ["H", "2a", 0.4634, -0.0521, 0.7043], ["H", "2a", 0.5337, 0.4569, 0.9268], ["H", "2a", 0.6716, -0.0281, 0.6003], ["H", "2a", 0.7381, 0.3572, 0.3638], ["H", "2a", 0.8954, 0.3447, 0.6294], ["H", "2a", 0.8879, 0.1139, 0.4964], ["N", "2a", 0.0373, 0.2095, 0.074], ["N", "2a", 0.8253, 0.4892, 0.2469]], "relaxed_in": "r²SCAN+rVV10", "starting_structure": "a measured one from the Crystallography Open Database"}, "ground_state": {"method": "r²SCAN+rVV10", "program": "dft", "energy_above_hull_meV_per_atom": 220, "magnetic_order": "none"}, "notes_on_the_results": {"notes": ["By Löwdin's projections, N1's p orbital along the axis of Vzz holds 1.62 electrons, and the two across it 1.14 each on average; N2's p orbital along the axis of Vzz holds 1.62 electrons, and the two across it 1.13 each on average. These counts move charge from anions to cations, so they compare only between sites with like neighbours, and to about 0.03 electron. In our tests such counts followed large changes of a gradient, but not always those of about 10%.", "The remaining notes are on the crystal's structure and ground state.", "The crystal's relaxation moved far from the starting structure.", "Its volume ends 5% smaller and its cell's b ends 6% shorter than in the measured structure from which it began. The calculation leaves out thermal and zero-point expansion."]}, "run_times": {"this_property": ["r²SCAN+rVV10 single point with electric field gradients (48 atoms, 105 k-points): 37 s on 16 vCPUs (Intel Xeon).", "r²SCAN+rVV10 single point (48 atoms, 105 k-points): 22 s on 16 vCPUs (AMD EPYC).", "Together these used 16 vCPU-minutes."]}}